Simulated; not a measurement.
{"formula": "LaBS3", "space_group": "Pna2_1", "property": "piezoelectric response", "method": {"name": "r²SCAN, from the Berry phases and stresses of strained cells, the Born charges and the vibrations at Γ, at 0 K", "program": "dft", "known_error": "In our tests of r²SCAN on three crystals like wurtzite, d₃₃ was 2 to 20% from the measured one, and a soft crystal's coefficients, or those whose electrons' and atoms' parts largely cancel, can be much further off."}, "notes": ["The coefficients are the independent ones of one domain, in Voigt's notation, with x along a and y in the plane of a and b. e is for a held strain, and d for a free crystal. Both change sign in the inverted crystal.", "The remaining notes are on the crystal's structure and ground state.", "The gap in r²SCAN is typically 20 to 30% too narrow, by our tests."], "values": {"largest_longitudinal_e_C_per_m2": 0.32, "largest_longitudinal_d_pC_per_N": 5.9, "largest_shear_d_pC_per_N": 10.5, "size_of_hydrostatic_d_pC_per_N": 2.6, "largest_longitudinal_g_mV_m_per_N": 51.1, "largest_thickness_coupling_k2_percent": 1.2, "largest_shear_thickness_coupling_k2_percent": 3.0, "largest_clamped_film_e31f_C_per_m2": 0.37, "largest_harvesting_figure_GPa": 1.2, "e_C_per_m2": {"e15": -0.33, "e24": -0.11, "e31": -0.21, "e32": -0.16, "e33": 0.06}, "d_pC_per_N": {"d15": -10.5, "d24": -2.9, "d31": -6.5, "d32": 0.1, "d33": 3.8}, "elastic_constants_GPa": {"C11": 59.2, "C12": 47.9, "C13": 45.7, "C22": 96.4, "C23": 37.1, "C33": 93.3, "C44": 37.2, "C55": 31.7, "C66": 25.4}}, "structure": {"cell": {"a": 7.805, "b": 6.04, "c": 9.033}, "sites": [["La", "4a", 0.1138, 0.0738, 0], ["B", "4a", 0.1479, 0.5939, 0.1719], ["S", "4a", 0.0052, 0.5896, 0.0149], ["S", "4a", 0.1719, 0.8347, 0.2917], ["S", "4a", 0.2034, 0.8659, 0.7037]], "relaxed_in": "r²SCAN", "starting_structure": "a guess, made by putting other elements into another crystal's structure, and relaxing or resizing it with learned potentials"}, "ground_state": {"method": "r²SCAN", "program": "dft", "energy_above_hull_meV_per_atom": 0, "magnetic_order": "none"}, "notes_on_the_results": {"notes": ["The longitudinal e is largest in size along (x, y, z) = (0.83, 0.00, 0.56), at −0.32 C/m². Of that, +0.15 comes from the electrons with the atoms held, and −0.47 from the atoms' shifts.", "A plate's most nearly longitudinal thickness vibration has a coupling k² of up to 1.2%, with the plate's normal along (x, y, z) = (0.90, 0.00, 0.43). Along it, the static permittivity with the cell held is 12.7, and the stiffness against stretching is 75 GPa. A shear thickness vibration's k² is up to 3.0%, with the normal along a. Its motion is along (x, y, z) = (0.00, 0.00, 1.00), with an e of 0.33 C/m² in size and a stiffness at zero field of 31.7 GPa. The static permittivity along that normal is 12.7.", "In a film that its substrate holds in the plane, the transverse coefficient e₃₁,f, which is the charge on its faces for a stretch in the plane, is up to 0.37 C/m² in size, with the film's normal along (x, y, z) = (0.85, 0.00, 0.53). With that normal, e₃₁,f is +0.37 C/m² for a stretch along (x, y, z) = (−0.53, 0.00, 0.85), against +0.09 for one across that. Of the +0.37, +0.02 comes from the electrons with the atoms held, and +0.35 from the atoms' shifts, to which the vibration at 126 cm⁻¹ (65% S and 29% La, by kinetic energy) gives +0.24. The harvesting figure e₃₁,f²/ε is up to 1.2 GPa, with the normal along (x, y, z) = (0.85, 0.00, 0.53), where the film's relative permittivity is 12.8.", "In size, the largest longitudinal d is 5.9 pC/N, along (x, y, z) = (0.85, 0.00, 0.52). The largest voltage coefficient g of a plate with electrodes on its faces, which is d over the free crystal's permittivity, both along its normal, is 51.1 mV m/N, along (x, y, z) = (0.85, 0.00, 0.52). The largest shear coefficient of any cut is 10.5 pC/N in size, with the field along a, and the shear in a plane that contains the field. The hydrostatic coefficient, which is the polarisation that an equal pressure on all sides gives, is 2.6 pC/N in size. For a field along the polar axis, in whichever sense gives the larger result, the least of the three principal strain coefficients is −3.8 pC/N."]}, "run_times": {"this_property": ["r²SCAN DFPT Γ-point phonons, permittivity and Born charges with their ground state (20 atoms, 54 k-points, further k-points of its own for the field's response): 76 s on 16 vCPUs (AMD EPYC).", "r²SCAN single point with Berry-phase polarisation, 7 runs (20 atoms, 48 k-points): 26 to 38 s each on 4 vCPUs (AMD EPYC), summing to 3.9 min.", "Together these used 36 vCPU-minutes."]}}